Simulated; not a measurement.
{"formula": "MgCoSn4", "space_group": "P4/mmm", "property": "electric field gradients and quadrupole couplings", "method": {"name": "r²SCAN", "program": "dft", "known_error": "In our tests on 74 crystals, none a known magnet or with a U, 83 quadrupole couplings lay typically 10% from the measured ones, but small ones can be far off, and in four salts with nearly degenerate d orbitals Fe's Mössbauer splittings were mostly 1.6 to 3 times too large."}, "notes": ["The gradients are for atoms at rest. Vzz is the tensor's principal value of largest size. A coupling is the size of eQVzz/h, for the isotope's tabulated quadrupole moment Q (Stone, IAEA, INDC(NDS)-0833, 2021).", "Spin–orbit coupling is left out, which can move the gradients at and beside Sn. In our tests it moved some heavy elements' by next to nothing, and Bi's in Bi₂Se₃ by over half.", "The gradients are those of the magnetic state, whose order, uneven filling of the orbitals or slight distortion can give a site a gradient or an asymmetry that the structure's symmetry forbids. Where it makes a site's atoms differ, the largest is given. An NQR line leaves out the hyperfine field of that order, which would split it.", "The remaining notes are on the crystal's structure and ground state.", "r²SCAN puts the magnetic metals Cr, Fe and Co too low in energy beside many of their compounds, so one that has been made can seem unstable, most of all where that element is among its competing phases. r²SCAN puts grey tin, the reference for Sn, about 0.1 eV per atom too far below white tin, the metal (against the real difference in Mehl et al., arXiv:2010.07168). So a metal's formation energy can be about 0.1 eV too high for each Sn atom, as our fit to measured intermetallics also finds, with a wide scatter. That changes its energy above the hull only where elemental Sn is a competing phase."], "caution": "Some of these results are doubtful; see the notes after them.", "values": {"sites": {"Mg": {"Vzz_1e21_V_per_m2": -0.97, "asymmetry": 0.0, "isotope": "25Mg", "quadrupole_coupling_size_MHz": 4.66, "highest_NQR_line_MHz": 1.4}, "Co": {"Vzz_1e21_V_per_m2": -0.09, "asymmetry": 0.0, "Vzz_axis": "along c", "isotope": "59Co", "quadrupole_coupling_size_MHz": 0.94, "highest_NQR_line_MHz": 0.201}, "Sn": {"Vzz_1e21_V_per_m2": 14.0, "asymmetry": 0.16}}}, "structure": {"cell": {"a": 4.398, "c": 7.382}, "sites": [["Mg", "1a", 0, 0, 0], ["Co", "1d", 0.5, 0.5, 0.5], ["Sn", "4i", 0, 0.5, 0.2928]], "relaxed_in": "r²SCAN", "starting_structure": "a calculated one from the Open Quantum Materials Database"}, "ground_state": {"method": "r²SCAN", "program": "dft", "energy_above_hull_meV_per_atom": 121, "magnetic_order": "antiferromagnetic", "kind_of_order_is_decided_in_this_method": false}, "notes_on_the_results": {"notes": ["At Co, a coarser mesh of k-points changes the gradient by 16%.", "By Löwdin's projections, Co's d orbitals hold 8.09 electrons, and dxy + dx²−y² − (dxz + dyz)/2 − dz² is −0.05, with z along the axis of Vzz. These counts move charge from anions to cations, so they compare only between sites with like neighbours, and to about 0.03 electron. A positive imbalance makes Vzz more positive, but uneven p orbitals, which aren't counted, often outweigh it.", "At Mg and Sn, a coarser mesh of k-points may change the gradient by up to a quarter, or by 0.04 × 10²¹ V/m² where it is small.", "The remaining notes are on the crystal's structure and ground state.", "The magnetic order is undecided, since the lowest states are too close to rank with confidence. Only some starts reach its moments, and DFT often gives such a metal moments that the real one lacks, so this one's may not be real."]}, "run_times": {"this_property": ["r²SCAN single point with electric field gradients, 2 runs (12 atoms, spin-polarised): 20 s (392 k-points) and 51 s (600 k-points) on 16 vCPUs (Intel Xeon).", "r²SCAN single point (12 atoms, 400 k-points, spin-polarised): 58 s on 16 vCPUs (Intel Xeon).", "Together these used 34 vCPU-minutes."]}}